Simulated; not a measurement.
{"fragment": "SiH2Cl2", "formula": "SiH2Cl2", "covered_by": "PF3*, 3 in the cell, or 3.1 a nm²", "face": "CsCl-type RuSi(110)", "about": "Part of a network of reactions for the thermal atomic layer deposition of RuSi on itself. The slab was cut from the crystal at rev-vdW-DF2's lattice (a = 2.931 Å), and is 6.3 Å thick, with its lowest 50% of atoms held and Ru and Si outermost. In rev-vdW-DF2 it had the lowest surface energy of 8 endings of 5 low-index faces that aren't polar, each in its smallest cell, at chemical potentials midway between those of the film's equilibria with its two neighbouring solids. In rev-vdW-DF2's tests of this slab with Cl, CO and an adatom, a finer k-mesh than the energies' moved an energy of adsorption by up to 0.03 eV (1.5%), a wider cell (where the site was the same) by 0.02 eV (1.1%), and more held layers by 0.04 eV (2.2%), where the percentages are of those energies' mean size. The film is taken to be this form of the crystal, though it may grow in another, or be amorphous.", "method": "Plane-wave PAW DFT in our DFT code. rev-vdW-DF2 made the structures and vibrations, from starts that learned potentials proposed, and r²SCAN+rVV10, optB88-vdW and RPBE are single points on those structures. optB88-vdW is close kin to rev-vdW-DF2, so their agreement shows little. RPBE has no dispersion, so it binds large fragments too weakly, to the slab and to each other. A star marks what is adsorbed. Energies are electronic, with no zero-point energy unless they say so. PET-MAD ran with D3 dispersion. The slab is Ru32Si32, with its lowest 32 atoms held, in a cell of 0.97 nm² by 27.5 Å, with a dipole correction. Its k-mesh is 2×2 shifted for structures and 3×3 for energies, which are extrapolated from a Gaussian smearing of 0.2 eV. Each energy had a search for lower electronic states. rev-vdW-DF2's also tested for a magnet, and the other methods have spin only where it found one. In a bond or a structure the slab's atoms are marked (s) and the layer's (l), and z is from the slab's highest atom under the layer alone. Atoms count as bonded within 1.22 times the sum of their covalent radii plus 0.1 Å, and hollows of different stacking aren't told apart. Wavenumbers are with the slab held still, so by the reduced mass the stretch of a bond to one of its atoms is too low, by up to about half where that atom is much the lighter. The layer is held still too, so the stretch of a heavy atom's bond to one of its light atoms can be several times too low. The layer's copies are spectators, and whatever the equation names is added to them. Every structure has that same count, which stay whole on the slab but are arranged anew, and its energy is taken against the layer alone, as its own search arranged it, which needn't be the lowest way. What is added can squeeze the spectators into the rest of a small cell, which can cost more than on a wide face at this coverage. Only a metal atom that is added, bare or in a complex, may bond to spectators, and not if one of its ligands is their like. Any other bond to one counts as another species, and so as another step. Whether such a layer would form, or last at a process's temperature, isn't tested here.", "the_layer_alone_in_rev-vdW-DF2": {"copies_by_their_bonds": {"P to 1 Ru": 3}}, "known_errors": ["Against 9 binding energies of H, O and small molecules on Ru, Rh and Ir, derived from measurements, the mean absolute error was 0.33 eV (29% of the mean size) in rev-vdW-DF2, 0.49 (43%) in r²SCAN+rVV10, 0.33 (29%) in optB88-vdW and 0.29 (25%) in RPBE. In rev-vdW-DF2, all of them were too strong. RPBE's error is mostly that of NH₃ and two alkanes, which it binds too weakly or not at all. In rev-vdW-DF2, 7 differences between them of over 0.2 eV (0.61 on average) were 25% off, and 100% had the right sign. So rev-vdW-DF2 missed our pass mark (0.2 eV and 25%, with differences under 50% off and 85% right in sign). Trends between faces are barely tested. No measured case had a halogen, a precursor or a large ligand, or was on Mo or a compound.", "That check is of clean faces. Among spectators only two values were checked, water's binding among O on Ru and CO's barrier to burning among O on Rh (with 0.44 of a layer, against the measured 0.5), and the mean absolute error was 0.18 eV (20% of the mean size) in rev-vdW-DF2, 0.33 (37%) in r²SCAN+rVV10, 0.18 (21%) in optB88-vdW and 0.27 (30%) in RPBE. These are too few for a pass.", "A lower arrangement may exist. A fragment that is no step's reactant has seldom had such a start.", "Of 161 random states and tops on covered faces, a search twice as long from another seed found one lower by over 0.1 eV for 29 (18%), by 1.12 eV at most, and only a higher one for 25. It found one for 1 of the 2 that had none.", "In 14 random cases with no spin in the narrower cells, VASP's r²SCAN+rVV10 gave the saddles' heights over their two ends within 0.008 eV of this program's on average (1.0% of their mean size), and 0.04 eV at worst."], "search": "The learned potential PET-MAD relaxed 56 starts, and then 32 changes to the lowest. The starts brought the free molecule down onto the layer or into a hole in it, or took its poses from the clean face, so a lower form may lie behind a barrier. Some were set aside, as it broke up (10 starts); a spectator rose out of contact with the slab (1 start). Another learned potential relaxed the lowest again. DFT relaxed 3 of the proposed structures.", "reaction": "SiH2Cl2(g) → SiH2Cl2*", "its_energy_eV": {"covered": {"rev-vdW-DF2": -1.25, "r²SCAN+rVV10": -1.41, "optB88-vdW": -1.13, "RPBE": 0.06, "range": "1.47 eV, 153% of their mean size (0.28 eV without RPBE)", "signs": "differ, but only by RPBE's"}, "clean": {"rev-vdW-DF2": -1.69, "r²SCAN+rVV10": -1.89, "optB88-vdW": -1.51, "RPBE": -0.79}}, "rise_from_the_clean_face_eV": {"rev-vdW-DF2": 0.44, "r²SCAN+rVV10": 0.48, "optB88-vdW": 0.38, "RPBE": 0.85, "range": "0.47 eV, 87% of their mean size (0.10 eV without RPBE)", "signs": "agree"}, "entrance": "PET-MAD pressed the molecule through the layer onto the slab and lifted it off in several ways, and DFT relaxed only the highest point of the lowest one or two, with the height of its centre held and springs that keep its bonds from stretching far, which can raise it. A point whose layer then moved by over 0.8 Å is passed over, so the easiest way in may be lower. It lay 4.2 Å from the slab, and at -0.27 eV against the free molecule in rev-vdW-DF2. So no clear barrier over the gas was seen, but the potential may hide one further in. The layer moved by up to 0.6 Å in that relaxation, so a point further in may lie higher.", "in_rev-vdW-DF2": {"bonded": "Si to 2 Ru; H to 1 Ru (×2)", "bonded_on_the_clean_face": "Si to 2 Ru; H to 1 Ru (×2)", "bonds_to_the_slab_Å": {"Si2–Ru(s)": [2.37, 2.48], "H3–Ru(s)": [1.72], "H4–Ru(s)": [1.66]}, "own_bonds_Å": {"Cl1–Si2": 2.07, "Si2–H3": 1.73, "Si2–H4": 1.87, "Si2–Cl5": 2.07}, "bader_charge_e": 0.01, "bader_charges_e": {"Cl1": -0.72, "Si2": 2.06, "H3": -0.41, "H4": -0.21, "Cl5": -0.72}, "work_function_eV": {"the_layer_alone": 5.3, "with_it": 5.34}, "wavenumbers_cm-1": "66 88 91 140 148 241 275 396 402 515 519 688 1053 1638 1810", "to_the_nearest_spectators_Å": ["H3–P(l) 3.02", "Cl5–P(l) 3.55", "Cl1–P(l) 3.55"], "structure_Å": "Cl1 0.00 0.00 3.20; Si2 -1.38 0.84 1.89; H3 -2.36 -0.56 1.66; H4 -0.32 2.34 1.55; Cl5 -2.63 1.84 3.21; Ru(s) -2.27 -0.42 -0.04; Ru(s) -0.59 1.95 -0.05; P(l) -4.08 -2.98 2.20; P(l) -6.02 2.08 2.19; P(l) 1.33 -3.13 2.19"}, "doubts": ["Some of these results are doubtful; see the notes after them."], "notes_on_the_results": {"doubts": ["On PET-MAD 11 of 56 starts of SiH2Cl2* broke up, so it may split where it reaches the slab, as most of those starts put it in a ready hole in the layer. Its state is only the lowest that stayed whole.", "In rev-vdW-DF2 1 of 2 starts of SiH2Cl2* on the clean face didn't stay as they were. The lowest of those became SiHCl2* + H*, 0.47 eV above the given state, which may be short-lived.", "On PET-MAD 55 of 112 starts of SiH2Cl2* on the clean face broke up, so it may split as it lands. Its state is only the lowest that stayed whole."]}, "run_times": ["a search for a fragment's layers with the learned potential PET-MAD (96 atoms): 1,677 s on 16 vCPUs (AMD EPYC).", "anneals by molecular dynamics, and relaxations with a learned potential, and not DFT (76 atoms): 158 s on one shared H100.", "relaxations with a learned potential, and not DFT, 2 runs (76 to 81 atoms): 1 to 2 s each on one shared H100.", "rev-vdW-DF2 relaxation of a slab in our DFT code, 8 runs (76 to 81 atoms): 56 to 248 s each on 16 vCPUs (AMD EPYC).", "rev-vdW-DF2 single point on a slab in our DFT code, with a search for lower electronic states, 5 runs (76 to 81 atoms): 41 to 642 s each on 16 vCPUs (AMD EPYC, Intel Xeon).", "a search for a fragment's poses with the learned potential PET-MAD (69 atoms): 627 s on 16 vCPUs (AMD EPYC).", "a search for a fragment's poses among spectators with the learned potential PET-MAD (81 atoms): 640 s on 16 vCPUs (AMD EPYC).", "r²SCAN+rVV10 single point on a slab in our DFT code, with a search for lower electronic states, 3 runs (76 to 81 atoms): 113 to 266 s each on 16 vCPUs (AMD EPYC, Intel Xeon).", "optB88-vdW single point on a slab in our DFT code, with a search for lower electronic states, 3 runs (76 to 81 atoms): 38 to 61 s each on 16 vCPUs (AMD EPYC, Intel Xeon).", "RPBE single point on a slab in our DFT code, with a search for lower electronic states, 3 runs (76 to 81 atoms): 30 to 71 s each on 16 vCPUs (AMD EPYC, Intel Xeon).", "rev-vdW-DF2 force constants of an adsorbate by finite differences in our DFT code (81 atoms): 331 s on 16 vCPUs (AMD EPYC).", "rev-vdW-DF2 relaxation with a molecule's height held in our DFT code, with the learned potential PET-MAD choosing the steps, 2 runs (81 atoms): 110 to 171 s each on 16 vCPUs (AMD EPYC, Intel Xeon)."]}